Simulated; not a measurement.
{"formula": "Cu2Te3", "space_group": "C2/m", "property": "Bader charges", "method": {"name": "r²SCAN+rVV10, with Bader's analysis of the density", "program": "our DFT code", "known_error": "In our tests on over 100 crystals, our DFT code's and VASP's mean charges of an element differed by 0.01 e in the median, and by about 0.3 e at most, in perchlorates, where our DFT code's match a calculation with all the electrons."}, "notes": ["Sites are numbered by element in the order of the structure's list, and are given only where an element's atoms differ by 0.05 e or more.", "A Bader charge is not an oxidation state: in a salt it's usually smaller, and in an alloy it also counts how the atoms share the space.", "Our own script averages the atoms' charges, and gives any maximum of the density on a bond between two like atoms of a non-metal or metalloid to those atoms.", "Electrons between the atoms, as in an electride, count as an atom's unless the density has a maximum there.", "The values leave out spin–orbit coupling."], "structure": {"cell": {"a": 7.321, "b": 3.924, "c": 16.099, "beta": 97.47}, "sites": [["Cu", "4i", 0.0519, 0, 0.1628], ["Cu", "4i", 0.1384, 0, 0.4696], ["Te", "4i", 0.2279, 0, 0.758], ["Te", "4i", 0.3113, 0, 0.0692], ["Te", "4i", 0.4181, 0, 0.396]], "relaxed_in": "r²SCAN+rVV10", "starting_structure": "a calculated one from the Alexandria database"}, "values": {"mean_charges_e": {"Cu": 0.18, "Te": -0.12}, "charges_of_unlike_sites_e": {"Cu1": 0.22, "Cu2": 0.14, "Te1": -0.18, "Te2": -0.06, "Te3": -0.12}, "mean_basin_volumes_Å3": {"Cu": 13.8, "Te": 29.0}}, "ground_state": {"method": "r²SCAN+rVV10", "program": "our DFT code", "energy_above_hull_meV_per_atom": 54, "magnetic_order": "none"}, "run_times": {"this_property": ["Our DFT code, r²SCAN+rVV10 single point with Bader charges (10 atoms, 441 k-points): 20 s on 16 vCPUs (AMD EPYC)."]}}